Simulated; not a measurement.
{"formula": "Ni3Al", "space_group": "Pm-3m", "property": "sound speeds, the Debye temperature, and rough estimates of the thermal conductivity", "method": {"name": "Christoffel's equation for sound, starting from the crystal as relaxed in revTPSS", "program": "VASP 6.6.1", "in_general": "The elastic constants, from strained cells in the ground state's own method, give the speeds and the Debye temperature. Cahill's model gives the conductivity of a glass, and Slack's formula a rough one for the crystal, with no scattering calculated and the anharmonicity guessed from Poisson's ratio. In our test on 51 measured crystals, with r²SCAN's elastic constants, Slack's was typically off by a factor of 2.6, either way. The ground state's own program gives the stresses. Our own scripts fit the elastic constants to them, and apply the published formulas."}, "values": {"longitudinal_sound_speed_of_a_polycrystal_in_km/s": null, "shear_sound_speed_of_a_polycrystal_in_km/s": null, "Debye_mean_of_the_sound_speeds_in_km/s": null, "highest_sound_speed_in_any_direction_in_km/s": null, "lowest_sound_speed_in_any_direction_in_km/s": null, "acoustic_impedance_of_a_polycrystal_in_MRayl": null, "Debye_temperature_from_the_elastic_constants_in_K": null, "least_lattice_thermal_conductivity_at_300_K_by_Cahill's_model_in_W/(m_K)": null, "lattice_thermal_conductivity_at_300_K_by_Slack's_formula_in_W/(m_K)": null}, "structure": {"cell": {"a": 3.514}, "sites": [["Ni", "3c", 0, 0.5, 0.5], ["Al", "1a", 0, 0, 0]], "relaxed_in": "revTPSS", "starting_structure": "a calculated one from the Materials Project"}, "notes_on_the_results": {"notes": ["Sound, from the elastic constants by VASP's revTPSS: not settled. A strained cell lies 3.7 meV per atom lower than it would if its stress were linear in the strain, so the stresses give no reliable elastic constants. That can happen where a strain lets an open shell's orbitals or spins settle into another state, or where the crystal is near an instability."]}, "run_times": {"this_calculation": ["The learned potential PET-OMat, finite-difference Hessian to precondition DFT's relaxation, 3 runs (4 atoms): 1 s each on 4 vCPUs (AMD EPYC), summing to 3 s.", "VASP, revTPSS relaxation in a fixed cell for the elastic constants, 2 runs (4 atoms, 21×21×21 k-mesh, spin-polarised, 1 step): 16 to 17 min each on 32 vCPUs (AMD EPYC).", "VASP, revTPSS relaxation in a fixed cell for the elastic constants (4 atoms, 21×21×21 k-mesh, spin-polarised, 1 step): 4.0 min on 16 vCPUs (AMD EPYC).", "Together these used 18 vCPU-hours."]}}